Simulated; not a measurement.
{"formula": "Mg3Ni3PtO8", "space_group": "R-3m", "property": "orbital make-up of the electronic states", "method": {"name": "r²SCAN+U (U = 2.4 eV on Ni), with Löwdin's projections of the states", "program": "our DFT code", "known_error": "In our tests on eleven compounds of Cr to Ni, VASP's U, which acts on other orbitals than our DFT code's, gave the d states 1 to 9 points more of the valence edge, in one made the lowest empty state another band's, and moved the d states' centre up by up to 0.4 eV and the anion's p down by up to 0.6 in the five where those were compared, while another choice of orbitals often changes a share by 10 to 60% of itself."}, "notes": ["Our DFT code projects the states on free atoms' orbitals, made orthogonal by Löwdin's method, and our own script averages over energy, so counts and shares are approximate.", "A shell's centre is the mean energy of the middle 80% of its filled states, over all its element's atoms, and its marks are the means around their 10% and 90% points. Its count includes its share of the bonds, so a formally empty shell has one too.", "What a shell has below the lowest energy that is counted, as in the 2s bands of N, O and F, is left out, so its count can be short.", "Energies are from the valence-band top, and states are counted down to −12 eV. A shell may have gaps between its marks, so its centre is a mean and needn't be a level. Weight in a distant band can pull a mark far out, and the centre too.", "The U lowers the filled states of the shell that it acts on and raises the empty ones, so these figures depend on its size.", "The shares of the highest filled and the lowest empty state are means over any states that are degenerate with them. Those within 0.3 eV can differ, since a flatter band nearby can outweigh that state.", "The rest of the states lies in shells that aren't named, such as most elements' outer s, or in no orbital, as between the atoms. Most metals' empty p shells aren't projected on, so their neighbours' counts and shares take in part of that weight.", "These states are calculated without spin–orbit coupling, which would split Pt 5d.", "The remaining notes are on the crystal's structure and ground state.", "In our tests on oxides of divalent Mn or Ni, the gap in r²SCAN with a U was mostly too narrow, by up to 1.8 eV.", "r²SCAN+U can choose the wrong magnetic order, or give one to a crystal that really has none."], "structure": {"cell": {"a": 5.987, "c": 14.531}, "sites": [["Mg", "9d", 0.5, 0, 0.5], ["Ni", "9e", 0.5, 0, 0], ["Pt", "3a", 0, 0, 0], ["O", "6c", 0, 0, 0.2484], ["O", "18h", 0.1593, 0.8407, 0.0795]], "relaxed_in": "r²SCAN+U (U = 2.4 eV on Ni)", "starting_structure": "a calculated one from the Alexandria database"}, "values": {"filled_shells": {"Ni 3d": {"electrons_per_atom": 8.2, "centre_eV": -2.96, "lower_mark_eV": -5.5, "upper_mark_eV": -1.2}, "Pt 5d": {"electrons_per_atom": 7.7, "centre_eV": -3.55, "lower_mark_eV": -6.5, "upper_mark_eV": -0.3}, "O 2p": {"electrons_per_atom": 5.2, "centre_eV": -3.29, "lower_mark_eV": -5.9, "upper_mark_eV": -0.9}}, "shares_within_0.3_eV_of_the_valence_band_top_percent": {"O 2p": 54, "Pt 5d": 36, "Ni 3d": 8, "the rest": 3}, "shares_within_0.3_eV_of_the_conduction_band_bottom_percent": {"Pt 5d": 47, "O 2p": 39, "Ni 3d": 3, "the rest": 12}, "shares_of_the_highest_filled_state_percent": {"O 2p": 62, "Pt 5d": 25, "Ni 3d": 11, "the rest": 2}, "shares_of_the_lowest_empty_state_percent": {"Pt 5d": 48, "O 2p": 36, "Ni 3d": 3, "the rest": 13}}, "ground_state": {"method": "r²SCAN+U", "program": "our DFT code", "energy_above_hull_meV_per_atom": 24, "magnetic_order": "antiferromagnetic"}, "run_times": {"this_property": ["Our DFT code, r²SCAN+U single point with density of states (30 atoms, 5×5×5 k-mesh, 11×11×11 k-mesh for the density of states, spin-polarised): 2.0 min on 16 vCPUs (AMD EPYC)."]}}